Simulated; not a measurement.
{"property": "hyperfine couplings of a paramagnetic defect, as ESR and ENDOR would see them", "host": "bulk hexagonal BN", "formula": "BN", "defect": "C on a site of B next to a vacancy of B", "symbol": "C_B–v_B", "charge": -1, "spin_S": "1/2", "method": "Every coupling is calculated by DFT, and not measured, in the plane-wave PAW program VASP 6.6.1 (a patched build), with the tensors as in Szász, Hornos, Marsman and Gali (Phys. Rev. B 88, 075202). Each is under its method's name: the screened hybrid HSE06; DD-PBE0, an unscreened hybrid with a share of 1/ε∞ = 0.262 of exact exchange (with ε∞ from r²SCAN in our DFT code); the meta-GGA r²SCAN; or the GGA PBEsol. With less exact exchange a trapped carrier tends to spread further. The cell has 168 sites, on the measured lattice (Wyckoff, Crystal Structures, volume 1, 1963), with the Γ point alone, a cutoff of 400 eV and the PAW files B, C and N. The starting structure and the spin came from an earlier search over sites, shapes and spins, in r²SCAN and HSE06 in our DFT code. HSE06 relaxed it at that spin, aiming at forces under 0.05 eV/Å. Each method was then made self-consistent at that one structure and spin, from HSE06's orbitals. The contact term includes VASP's perturbative term for the core's polarisation at B, C and N, which VASP finds with a GGA's potential in every method. The calculation is scalar-relativistic, with no spin–orbit coupling, and so has no g shift and no orbital term. It has no vibrations either. Nuclear spins, moments and abundances are from EasySpin's table, after Stone (IAEA INDC(NDS)-0658 and 0650).", "lab_check": "For nuclei other than transition-metal guests' own, the method passed its check against 73 measured couplings of 45 centres: HSE06's median error in a coupling's size was 7%, with 65 within 30%. DD-PBE0's was 7%, r²SCAN's 10% and PBEsol's 19%. HSE06's median error in 16 measured quadrupole couplings' sizes was 8%, and 58 of 71 centres had the point group of their source's model. Signs weren't checked, and many of the measured values were read from abstracts or from others' tables. Another 8 measured centres have no finished calculation.", "known_error": "In tests in HSE06 on a few centres, the largest coupling of the atom with the most spin changed by up to 7% in a cell twice as large (5 centres, in SiC, AlN, Si₃N₄ and HfO₂), by up to 3% with a higher cutoff and finer grids (9 centres), and by under 1% when relaxed further (10). In the first two of those tests, weaker couplings changed by up to 11% and 6%. All of those were at the Γ point. For five more centres in smaller cells of InGaZnO₄, In₂O₃ and ZnO, three of them at a mean-value point, the higher cutoff and finer grids changed none by over 4%. In narrower gaps the spin reaches further, and the errors are larger: for Se⁺ in Si, in PBEsol, 512 sites on a mesh changed the nearest Si's coupling by about 20%, and a weaker one by over a factor of two. Each PAW file was tested on a few small radicals or free ions, against all-electron X2C in PySCF in the same functional, with the coupling's operator by our own code. Each isotope below has VASP's error in a for the worst test with s-like spin, and for the worst with pure p or d spin, whose a comes from polarisation alone, where there was such a test. Those errors are percentages of the all-electron HSE06 value, and a positive one lies on the side away from zero. With p or d spin, much of r²SCAN's and PBEsol's difference from HSE06 in a is this error in the core's treatment, so b and the atoms' spins compare the functionals more fairly. The field gradients weren't tested in that way. Quadrupole couplings of B, Zn, Ga, Ge and In may be somewhat off. Searching 61 defects again, with three times the random moves, found a lower state at 7 of their 183 stable charges (4%).", "definitions": "Couplings are for H = S·A·I, with the state's whole spin S, and include the sign of the isotope's magnetic moment. The isotropic part a is the contact term. The axial part b is half of the dipolar principal value of largest size, so an axial tensor has a + 2b along its axis and a − b across it. At g = 2, 28.0 MHz splits a line by 1 mT. Vzz is the electric field gradient's principal value of largest size, and η is |Vxx − Vyy|/|Vzz|. In the methods other than HSE06, b and Vzz are from the principal values whose axes lie nearest to HSE06's. An atom's spin is the net spin, in electrons, of all the space that is nearer to it than to any other atom, so a vacancy's is shared among its neighbours. The parts by angular momentum are those within its PAW sphere, which misses much of a diffuse orbital and can take in some of a neighbour's. Places are in Å from the defect's middle. They and the axes are in the Cartesian frame of the primitive cell below. A small v is a vacancy.", "structure_in_HSE06": {"in_words": "One C lies on a 3-fold site of B, with 3 N at 1.27 to 1.42 Å. A 3-fold site of B is empty, 2.47 Å from the C.", "atoms_as_element_x_y_z_spin": ["C -0.58 1.09 -0.01 0.00", "N 0.53 0.47 -0.02 0.00", "N -0.65 2.50 0.00 0.00", "N -1.81 0.38 0.00 0.00", "N -0.63 -1.91 0.01 0.46", "N 1.89 -1.92 0.01 0.43"]}, "spin_on_all_atoms_by_element": {"HSE06": {"B": 0.01, "C": 0.0, "N": 0.99}, "DD-PBE0": {"B": 0.01, "C": 0.0, "N": 0.99}, "r²SCAN": {"B": 0.01, "C": 0.0, "N": 0.99}, "PBEsol": {"B": 0.04, "C": 0.0, "N": 0.97}}, "isotopes": {"¹³C": {"I": "1/2", "γ/2π_MHz/T": 10.708, "natural_abundance_percent": 1.07, "tests_on_radicals": {"with s-like spin": {"all_electron_a_in_HSE06_MHz": 288, "VASP's_error_percent": {"HSE06": 1, "r²SCAN": 9, "PBEsol": 5}}, "with pure p spin": {"all_electron_a_in_HSE06_MHz": 83.2, "VASP's_error_percent": {"HSE06": 5, "r²SCAN": 40, "PBEsol": 19}}, "VASP's_error_in_b_in_HSE06_percent": 3}}, "¹⁴N": {"I": "1", "γ/2π_MHz/T": 3.078, "Q_barn": 0.02044, "natural_abundance_percent": 99.632, "tests_on_radicals": {"with s-like spin": {"all_electron_a_in_HSE06_MHz": 127, "VASP's_error_percent": {"HSE06": 2, "r²SCAN": 13, "PBEsol": 5}}, "with pure p spin": {"all_electron_a_in_HSE06_MHz": 26.2, "VASP's_error_percent": {"HSE06": 6, "r²SCAN": 67, "PBEsol": 22}}, "VASP's_error_in_b_in_HSE06_percent": 3}}, "¹¹B": {"I": "3/2", "γ/2π_MHz/T": 13.663, "Q_barn": 0.04059, "natural_abundance_percent": 80.1, "tests_on_radicals": {"with s-like spin": {"all_electron_a_in_HSE06_MHz": 375, "VASP's_error_percent": {"HSE06": 1, "r²SCAN": 2, "PBEsol": 4}}, "with pure p spin": {"all_electron_a_in_HSE06_MHz": -22.0, "VASP's_error_percent": {"HSE06": 99, "r²SCAN": -81, "PBEsol": 5}}, "VASP's_error_in_b_in_HSE06_percent": 2}}}, "about_the_shells": "No symmetry was imposed on the runs. The approximate point group has those of the crystal's operations that keep the nearby atoms within 0.07 Å (0.2 Å in a flexible network, if its bonds match), and the main spins and their couplings within 15%, in HSE06 or on a mesh if one was run. Spins and tensors are averaged over it, since the supercell and its k-point often have less symmetry than the defect. Where they split like nuclei by more than that, the group found is too low. A shell is the nuclei of one element that lie about as far from the defect's middle and whose principal values match within about 5% of the largest, by symmetry or by chance. Its values are their mean, and its place, neighbours and axis are those of one of them. Only the defect's own atoms, those with the most spin and the most strongly coupled are given, and none that lies nearly as close to the defect's image in the next cell. The values are for one frozen structure, whose spin can be gathered on fewer atoms than ESR finds. A real centre that hops or tunnels between like distortions shows their average, and one on another of the host's sites may differ.", "approximate_point_group": "Cs", "shells": [{"nucleus": "¹³C", "count": 1, "role": "the defect's own", "place_Å": "-0.58 1.09 -0.01", "from_the_nearest_atom_with_the_most_spin_Å": 3.0, "neighbours": "3 N at 1.27 to 1.42 Å", "spin_on_each_atom": {"HSE06": -0.001, "DD-PBE0": -0.001, "r²SCAN": -0.001, "PBEsol": -0.001}, "isotropic_a_MHz": {"HSE06": -0.66, "DD-PBE0": -0.65, "r²SCAN": -1.01, "PBEsol": -0.86}, "core's_part_of_a_in_HSE06_MHz": 0.04, "axial_b_MHz": {"HSE06": 0.53, "DD-PBE0": 0.54, "r²SCAN": 0.55, "PBEsol": 0.53}, "principal_values_in_HSE06_MHz": [-1.41, -0.99, 0.41], "axis_of_b_in_HSE06": "-0.33 0.94 0.00"}, {"nucleus": "¹⁴N", "count": 1, "role": "the one with the most spin in HSE06", "place_Å": "-0.63 -1.91 0.01", "neighbours": "2 B at 1.39 Å", "spin_on_each_atom": {"HSE06": 0.458, "DD-PBE0": 0.46, "r²SCAN": 0.455, "PBEsol": 0.436}, "spin_in_its_sphere_in_HSE06": {"s": 0.041, "p": 0.324}, "isotropic_a_MHz": {"HSE06": 106, "DD-PBE0": 107, "r²SCAN": 110, "PBEsol": 91.5}, "core's_part_of_a_in_HSE06_MHz": -22.2, "axial_b_MHz": {"HSE06": 22.7, "DD-PBE0": 22.8, "r²SCAN": 22.7, "PBEsol": 21.1}, "principal_values_in_HSE06_MHz": [151, 84.8, 81.5], "axis_of_b_in_HSE06": "0.91 0.42 0.00", "quadrupole_coupling_eQVzz/h_MHz": {"HSE06": -0.81, "DD-PBE0": -0.8, "r²SCAN": -0.79, "PBEsol": -0.87}, "η_in_HSE06": 0.49}, {"nucleus": "¹⁴N", "count": 1, "place_Å": "1.89 -1.92 0.01", "from_the_nearest_atom_with_the_most_spin_Å": 2.52, "neighbours": "2 B at 1.38 to 1.40 Å", "spin_on_each_atom": {"HSE06": 0.433, "DD-PBE0": 0.434, "r²SCAN": 0.427, "PBEsol": 0.411}, "spin_in_its_sphere_in_HSE06": {"s": 0.038, "p": 0.305}, "isotropic_a_MHz": {"HSE06": 97.4, "DD-PBE0": 98.1, "r²SCAN": 99.4, "PBEsol": 81.7}, "core's_part_of_a_in_HSE06_MHz": -20.8, "axial_b_MHz": {"HSE06": 21.4, "DD-PBE0": 21.4, "r²SCAN": 21.2, "PBEsol": 19.7}, "principal_values_in_HSE06_MHz": [140, 77.5, 74.5], "axis_of_b_in_HSE06": "0.91 -0.42 0.00", "quadrupole_coupling_eQVzz/h_MHz": {"HSE06": -0.85, "DD-PBE0": -0.84, "r²SCAN": -0.83, "PBEsol": -0.92}, "η_in_HSE06": 0.36}, {"nucleus": "¹¹B", "count": 1, "place_Å": "3.05 -1.14 0.01", "from_the_nearest_atom_with_the_most_spin_Å": 3.75, "neighbours": "3 N at 1.40 to 1.49 Å", "spin_on_each_atom": {"HSE06": 0.012, "DD-PBE0": 0.011, "r²SCAN": 0.01, "PBEsol": 0.015}, "spin_in_its_sphere_in_HSE06": {"s": 0.002, "p": 0.003}, "isotropic_a_MHz": {"HSE06": 9.75, "DD-PBE0": 9.72, "r²SCAN": 6.89, "PBEsol": 11.6}, "core's_part_of_a_in_HSE06_MHz": 0.07, "axial_b_MHz": {"HSE06": 5.07, "DD-PBE0": 5.08, "r²SCAN": 5.08, "PBEsol": 4.78}, "principal_values_in_HSE06_MHz": [19.9, 5.9, 3.46], "axis_of_b_in_HSE06": "0.72 0.70 0.00", "quadrupole_coupling_eQVzz/h_MHz": {"HSE06": 3.43, "DD-PBE0": 3.45, "r²SCAN": 3.47, "PBEsol": 3.18}, "η_in_HSE06": 0.43}, {"nucleus": "¹¹B", "count": 1, "place_Å": "-1.77 -1.12 0.00", "from_the_nearest_atom_with_the_most_spin_Å": 1.39, "neighbours": "3 N at 1.39 to 1.50 Å", "spin_on_each_atom": {"HSE06": 0.009, "DD-PBE0": 0.009, "r²SCAN": 0.007, "PBEsol": 0.012}, "spin_in_its_sphere_in_HSE06": {"s": 0.001, "p": 0.002}, "isotropic_a_MHz": {"HSE06": 5.07, "DD-PBE0": 5.04, "r²SCAN": 1.45, "PBEsol": 6.41}, "core's_part_of_a_in_HSE06_MHz": 0.21, "axial_b_MHz": {"HSE06": 5.37, "DD-PBE0": 5.39, "r²SCAN": 5.38, "PBEsol": 5.01}, "principal_values_in_HSE06_MHz": [15.8, -1.73, 1.13], "axis_of_b_in_HSE06": "-0.70 0.72 0.00", "quadrupole_coupling_eQVzz/h_MHz": {"HSE06": 3.25, "DD-PBE0": 3.27, "r²SCAN": 3.28, "PBEsol": 3.0}, "η_in_HSE06": 0.49}, {"nucleus": "¹¹B", "count": 1, "place_Å": "1.87 -3.30 0.01", "from_the_nearest_atom_with_the_most_spin_Å": 2.86, "neighbours": "3 N at 1.38 to 1.47 Å", "spin_on_each_atom": {"HSE06": -0.005, "DD-PBE0": -0.005, "r²SCAN": -0.006, "PBEsol": 0.0}, "spin_in_its_sphere_in_HSE06": {"s": -0.002, "p": -0.008}, "isotropic_a_MHz": {"HSE06": -8.8, "DD-PBE0": -9.05, "r²SCAN": -11.8, "PBEsol": -4.43}, "core's_part_of_a_in_HSE06_MHz": 1.7, "axial_b_MHz": {"HSE06": 3.24, "DD-PBE0": 3.24, "r²SCAN": 3.18, "PBEsol": 3.1}, "principal_values_in_HSE06_MHz": [-13.9, -10.1, -2.32], "axis_of_b_in_HSE06": "0.06 1.00 0.00", "quadrupole_coupling_eQVzz/h_MHz": {"HSE06": 3.59, "DD-PBE0": 3.61, "r²SCAN": 3.64, "PBEsol": 3.34}, "η_in_HSE06": 0.41}, {"nucleus": "¹¹B", "count": 1, "place_Å": "-0.61 -3.30 0.01", "from_the_nearest_atom_with_the_most_spin_Å": 1.39, "neighbours": "3 N at 1.39 to 1.47 Å", "spin_on_each_atom": {"HSE06": -0.004, "DD-PBE0": -0.004, "r²SCAN": -0.005, "PBEsol": 0.001}, "spin_in_its_sphere_in_HSE06": {"s": -0.002, "p": -0.008}, "isotropic_a_MHz": {"HSE06": -8.58, "DD-PBE0": -8.85, "r²SCAN": -11.4, "PBEsol": -3.71}, "core's_part_of_a_in_HSE06_MHz": 1.67, "axial_b_MHz": {"HSE06": 3.39, "DD-PBE0": 3.4, "r²SCAN": 3.37, "PBEsol": 3.3}, "principal_values_in_HSE06_MHz": [-13.8, -10.1, -1.79], "axis_of_b_in_HSE06": "-0.07 1.00 0.00", "quadrupole_coupling_eQVzz/h_MHz": {"HSE06": 3.63, "DD-PBE0": 3.65, "r²SCAN": 3.67, "PBEsol": 3.37}, "η_in_HSE06": 0.37}, {"nucleus": "¹⁴N", "count": 1, "place_Å": "-3.09 -1.82 0.01", "from_the_nearest_atom_with_the_most_spin_Å": 2.47, "neighbours": "3 B at 1.44 to 1.50 Å", "spin_on_each_atom": {"HSE06": 0.021, "DD-PBE0": 0.021, "r²SCAN": 0.023, "PBEsol": 0.022}, "spin_in_its_sphere_in_HSE06": {"s": 0.003, "p": 0.015}, "isotropic_a_MHz": {"HSE06": 8.79, "DD-PBE0": 8.82, "r²SCAN": 9.76, "PBEsol": 8.94}, "core's_part_of_a_in_HSE06_MHz": -1.03, "axial_b_MHz": {"HSE06": 1.29, "DD-PBE0": 1.28, "r²SCAN": 1.39, "PBEsol": 1.35}, "principal_values_in_HSE06_MHz": [11.4, 7.51, 7.49], "axis_of_b_in_HSE06": "0.98 0.20 0.00", "quadrupole_coupling_eQVzz/h_MHz": {"HSE06": 0.3, "DD-PBE0": 0.3, "r²SCAN": 0.28, "PBEsol": 0.2}, "η_in_HSE06": 0.75}], "agreement_between_methods": {"about": "Each is against HSE06. The overlap is 1 − Σ|s − s′|/Σ(|s| + |s′|) over all atoms, and is 1 where their spins are the same. The counts and the mean are over the shells above that have a principal value of 5 MHz or more in HSE06, and the mean is of the changes' sizes, in the principal value whose axis lies nearest to that of HSE06's largest. DD-PBE0 has nearly HSE06's share of exact exchange in this host, so their agreement is little test.", "DD-PBE0": {"overlap_of_the_atoms'_spins": 1.0, "shells_with_the_same_sign_of_a": "7 of 7", "same_strongest_shell": true, "mean_change_in_the_largest_principal_value_percent": 1}, "r²SCAN": {"overlap_of_the_atoms'_spins": 0.98, "shells_with_the_same_sign_of_a": "7 of 7", "same_strongest_shell": true, "mean_change_in_the_largest_principal_value_percent": 13}, "PBEsol": {"overlap_of_the_atoms'_spins": 0.96, "shells_with_the_same_sign_of_a": "7 of 7", "same_strongest_shell": true, "mean_change_in_the_largest_principal_value_percent": 15}}, "host_crystal": {"space_group": "P6_3/mmc", "primitive_cell_Å": ["2.5040 0.0000 0.0000", "-1.2520 2.1685 0.0000", "0.0000 0.0000 6.6610"], "supercell_matrix": [[-2, 3, -1], [-2, 3, 1], [5, 3, -1]], "nearest_image_Å": 12.8}, "run_times": ["a rough start in PBEsol or PBEsol+U, an HSE06 relaxation, and the couplings in HSE06 and then in the three other methods, in VASP (167 atoms): 1,313 s on 16 vCPUs (Intel Xeon)."]}